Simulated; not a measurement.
{"formula": "Y5Ru2O12", "space_group": "C2/m", "property": "Bader charges", "method": {"name": "r²SCAN, with Bader's analysis of the density", "program": "our DFT code", "known_error": "In our tests on over 100 crystals, our DFT code's and VASP's mean charges of an element differed by 0.01 e in the median, and by about 0.3 e at most, in perchlorates, where our DFT code's match a calculation with all the electrons."}, "notes": ["Sites are numbered by element in the order of the structure's list, and are given only where an element's atoms differ by 0.05 e or more.", "A Bader charge is not an oxidation state: in a salt it's usually smaller, and in an alloy it also counts how the atoms share the space.", "Our own script averages the atoms' charges, and gives any maximum of the density on a bond between two like atoms of a non-metal or metalloid to those atoms.", "The remaining notes are on the crystal's structure and ground state.", "r²SCAN can choose the wrong magnetic order, or give one to a crystal that really has none."], "caution": "The crystal's structure or ground state is in some doubt; see the notes after the results.", "values": {"mean_charges_e": {"Y": 2.25, "Ru": 1.9, "O": -1.25}, "charges_of_unlike_sites_e": {"Y1": 2.28, "Y2": 2.23, "Y3": 2.25, "O1": -1.03, "O2": -1.15, "O3": -1.45, "O4": -1.22}, "mean_basin_volumes_Å3": {"Y": 12.5, "Ru": 9.9, "O": 13.7}}, "structure": {"cell": {"a": 12.407, "b": 5.623, "c": 7.42, "beta": 107.73}, "sites": [["Y", "2a", 0, 0, 0], ["Y", "4i", 0.3032, 0, 0.1425], ["Y", "4i", 0.3129, 0, 0.671], ["Ru", "4h", 0, 0.2201, 0.5], ["O", "4i", 0.0002, 0, 0.2983], ["O", "4i", 0.4985, 0, 0.3255], ["O", "8j", 0.1532, 0.2515, 0.0738], ["O", "8j", 0.1641, 0.2493, 0.5831]], "relaxed_in": "r²SCAN", "starting_structure": "a calculated one from the Open Quantum Materials Database"}, "ground_state": {"method": "r²SCAN", "program": "our DFT code", "energy_above_hull_meV_per_atom": 27, "magnetic_order": "antiferromagnetic", "kind_of_order_is_decided_in_this_method": false}, "notes_on_the_results": {"notes": ["The remaining notes are on the crystal's structure and ground state.", "The crystal lies 27 meV per atom above another structure of this formula, one built by analogy with a form of Tb₅Ru₂O₁₂, in space group C2/m, which starts out like this one and relaxes to a lower minimum.", "Without a U, the gap in r²SCAN of a compound with moments on an open d shell can be several times too narrow.", "The ground state leaves out spin–orbit coupling, which is strong on Ru, and can change or remove the moments, and with them the order and any gap."]}, "run_times": {"this_property": ["Our DFT code, r²SCAN single point with Bader charges (38 atoms, 80 k-points, spin-polarised): 69 s on 16 vCPUs (AMD EPYC)."]}}